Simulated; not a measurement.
{"formula": "LaIrSn3", "space_group": "Pmn2_1", "property": "Bader charges", "method": {"name": "r²SCAN, with Bader's analysis of the density", "program": "our DFT code", "known_error": "In our tests on over 100 crystals, our DFT code's and VASP's mean charges of an element differed by 0.01 e in the median, and by about 0.3 e at most, in perchlorates, where our DFT code's match a calculation with all the electrons."}, "notes": ["Sites are numbered by element in the order of the structure's list, and are given only where an element's atoms differ by 0.05 e or more.", "A Bader charge is not an oxidation state: in a salt it's usually smaller, and in an alloy it also counts how the atoms share the space.", "Our own script averages the atoms' charges, and gives any maximum of the density on a bond between two like atoms of a non-metal or metalloid to those atoms.", "Electrons between the atoms, as in an electride, count as an atom's unless the density has a maximum there.", "The values leave out spin–orbit coupling."], "values": {"mean_charges_e": {"La": 1.5, "Ir": -1.44, "Sn": -0.02}, "charges_of_unlike_sites_e": {"Sn1": -0.34, "Sn2": 0.14}, "mean_basin_volumes_Å3": {"La": 23.6, "Ir": 26.0, "Sn": 26.3}}, "structure": {"cell": {"a": 6.749, "b": 6.096, "c": 6.249}, "sites": [["La", "2a", 0, 0.1354, 0], ["Ir", "2a", 0, 0.6055, 0.2375], ["Sn", "2a", 0, 0.8946, 0.5386], ["Sn", "4b", 0.2408, 0.3353, 0.4376]], "relaxed_in": "r²SCAN", "starting_structure": "a calculated one from the Alexandria database"}, "ground_state": {"method": "r²SCAN", "program": "our DFT code", "energy_above_hull_meV_per_atom": 31, "magnetic_order": "none"}, "run_times": {"this_property": ["Our DFT code, r²SCAN single point with Bader charges (10 atoms, 320 k-points): 50 s on 4 vCPUs (AMD EPYC)."]}}